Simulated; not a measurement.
{"formula": "Ti2Fe2CoIrAl2", "space_group": "P-4m2", "property": "elastic stiffness", "method": {"name": "r²SCAN, from the stresses under strains of about 1% with the atoms relaxed, at 0 K", "program": "dft", "known_error": "In our tests of r²SCAN on semiconductors and insulators without moments, the bulk modulus was typically 6% from the measured one (167 crystals), and the shear modulus 4%, mostly too high (57). The strained cells have tetrahedra with Blöchl's correction."}, "notes": ["The constants are the independent ones, in Voigt's notation, with x along a and y in the plane of a and b.", "The first three moduli are a polycrystal's, as Hill's means of Reuss's and Voigt's bounds, and they give the sound speeds and the Debye temperature. The hydrostatic bulk modulus is a single crystal's, in the limit of zero pressure. The minimum conductivity is Cahill's estimate of what vibrations alone would carry in the same solid fully disordered, at high temperature, and isn't the crystal's.", "An elastically stable crystal can still have unstable vibrations.", "The values leave out spin–orbit coupling.", "The remaining notes are on the crystal's structure and ground state.", "r²SCAN puts the magnetic metals Cr, Fe and Co too low in energy beside many of their compounds, so one that has been made can seem unstable, most of all where that element is among its competing phases.", "In an intermetallic compound, boride, carbide or silicide of a transition metal, the gap in r²SCAN can be too wide as well as too narrow."], "structure": {"cell": {"a": 4.141, "c": 5.865}, "sites": [["Ti", "2g", 0, 0.5, 0.2421], ["Fe", "1a", 0, 0, 0], ["Fe", "1c", 0.5, 0.5, 0.5], ["Co", "1b", 0.5, 0.5, 0], ["Ir", "1d", 0, 0, 0.5], ["Al", "2g", 0, 0.5, 0.7546]], "relaxed_in": "r²SCAN", "starting_structure": "a calculated one from the Open Quantum Materials Database"}, "values": {"bulk_modulus_GPa": 218, "shear_modulus_GPa": 147, "young_modulus_GPa": 360, "poisson_ratio": 0.22, "elastically_stable": true, "elastic_constants_GPa": {"C11": 414, "C12": 113, "C13": 124, "C33": 411, "C44": 150, "C66": 142}, "density_g_per_cm3": 8.46, "hydrostatic_bulk_modulus_GPa": 218, "bulk_modulus_bounds_GPa": [218, 218], "shear_modulus_bounds_GPa": [147, 147], "universal_anisotropy_index": 0.0, "bulk_over_shear_modulus": 1.48, "young_moduli_along_x_y_z_GPa": [362, 362, 353], "linear_compressibilities_along_x_y_z_per_TPa": [1.54, 1.54, 1.5], "longitudinal_sound_speed_km_per_s": 6.99, "transverse_sound_speed_km_per_s": 4.17, "mean_sound_speed_km_per_s": 4.61, "debye_temperature_K": 591, "minimum_lattice_thermal_conductivity_W_per_m_K": 1.6}, "ground_state": {"method": "r²SCAN", "program": "dft", "energy_above_hull_meV_per_atom": 11, "magnetic_order": "none"}, "run_times": {"this_property": ["r²SCAN relaxation in a fixed cell for the elastic constants, 4 runs (8 atoms, 3,072 k-points, 4 steps): 31 s to 3.0 min each on 16 vCPUs, summing to 5.0 min."]}}